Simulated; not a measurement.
{"title": "A matched pair for the selective deposition of Mo: Mo(CO)₆, with EtI as the inhibitor, on TiN(100) and on SiO₂", "precursor": "Mo(CO)₆ [hexacarbonylmolybdenum]", "inhibitor": "EtI [iodoethane]", "co-reactant": "H₂ [hydrogen]", "series": ["Selective deposition: each precursor, after EtI [iodoethane], on two surfaces. The first is bare TiN(100), and the second is amorphous SiO₂ with 4.1 OH per nm²", "Selective deposition: Mo(CO)₆ [hexacarbonylmolybdenum], after each inhibitor, on two surfaces. The first is bare TiN(100), and the second is amorphous SiO₂ with 4.1 OH per nm²"], "method": "Plane-wave PAW DFT, on periodic slabs. Learned potentials quenched any glass and proposed the poses and paths, and r²SCAN+rVV10 refined the lowest, so it gives the structures, bond lengths and charges. The other functionals' energies are single points on those structures, with hybrids only where the slab has a gap. A lower pose or path may exist, and only a few sorts of first reaction were searched. On a layer those were up to three sorts at what is left of the surface, and one attack on the inhibitor.", "known_errors": "Such calculations failed our test of whether they predict a measured selectivity. A kinetic rule, which we fixed beforehand, turned their energies into a call of growth on one surface, on the other, or with no selectivity. It was right for 22 of 50 published cases (44%), where always saying “no selectivity” is right for 25. Of the 25 selective cases it got 6 and had 3 backwards, and it called 9 of the other 25 selective. Where all the functionals agreed it was right for 19 of 38. On 24 further cases it got 11, as does that same guess. This tests the slabs, the energies and that rule together, and says nothing of any one energy's accuracy. The simpler comparisons of rates that are given here weren't tested themselves, and neither they nor the methods' agreement should be read as a forecast of whether or where a film grows. Each surface is one small, ideal patch, which is taken to stay as it is. A rate is that of the most reactive site that was found, however scarce, so a face with few such sites can seem as reactive as one with many. Steps, grain boundaries, dirt, later reactions, the precursor's decomposition in the gas and the growth of nuclei are left out, so a ratio of first steps' rates isn't a film's selectivity. This method's transition states missed our check against measurements: r²SCAN+rVV10 put 18 of 19, mostly of small molecules on silicon and metals, lower against the gas than experiments do, and was off by 0.38 eV on average (76% of their mean size, or 3.7 decades in a rate at 250 °C), and rev-vdW-DF2 by 0.30 eV (59%). A second check judged r²SCAN+rVV10's mean errors by pass marks that we fixed beforehand. Its measurements are mostly of small molecules, and its desorptions mostly of weakly bound ones, near 200 K. The 55 free-energy barriers to desorption from metals were 22% off, mostly too high, which passes, but is no better than guessing one value for all (rev-vdW-DF2 was 30% off, mostly too low, and misses). Without Au and Ag r²SCAN+rVV10's error is 32%, which would miss. The 31 on bare oxides and graphite were 18% off, which passes (rev-vdW-DF2 was 29% off, and misses). The 20 prefactors of desorption were 1.5 decades off, mostly too high, which only just passes, but is no better than guessing one value for all. The 16 free-energy barriers to a first reaction on metals were 26% off, mostly too low, which misses (rev-vdW-DF2 was 26% off, mostly too low, and misses). The 14 free-energy barriers to a layer's decomposition on metals were 51% off, mostly too high, which misses, and is no better than guessing one value for all (rev-vdW-DF2 was 50% off, and misses). The worst was four times too high, in a perfect layer that left its fragments no free site, and 3 more layers gave no value. The 10 chances that a precursor reacts at a collision were 4.2 decades off, too high in 8, which misses, and is no better than guessing one value for all (rev-vdW-DF2 was 4.0 decades off, too high in 8, and misses). About half of those references are our estimates from the dose that saturates a face, whereas the calculation is for its best site. The 12 chances that H₂ or CH₄ reacts at a collision with a metal were 1.6 decades off, too high in 12, which passes (rev-vdW-DF2 was 1.0 decades off, too high in 10, and passes). The 43 full layers' densities were 27% off, which misses. On metals the outcome was right for 42 of 43 molecules that react on heating, and 18 of 27 that leave whole, which misses. Another 5 of its slowest cases hadn't ended. No rate was checked for a precursor of Mo, Ru or Hf, on a native oxide, or for any precursor on a layer. The SiO₂ slab isn't in its lowest form. The values here count from the slab as it was prepared, unless they say otherwise.", "definitions": "Energies are electronic ones, in eV, with no zero-point term. A binding energy, a top and a reaction energy count from the surface and the molecule apart, and are negative where they lie lower. A reaction's top is its highest saddle, or what stands in for one, and its products may lie higher still. Its barrier is that top above the whole molecule's bound state, as it's given. No barrier was searched between that state and the gas or a path's start, so the desorption barrier is taken as the binding's size. A reaction's values are those of the site where its path was followed, and its product may lie lower at another. A table of the fastest reaction's rates takes each method's own fastest at each temperature. But on a layer each reaction's way in from the gas was followed too, and gives the top where it's the harder step. A layer's loss counts from the intact layer, with any co-reactant apart. It's that of one of the better-held molecules, so a weaker one may go sooner, and the last ones later. A method that has no value for it is given r²SCAN+rVV10's in the fates. Those and the uptakes are a freshly dosed layer's, before any co-reactant. A star marks what is bound to the surface, and ·H a molecule or ligand that has taken up a hydrogen.", "rates": {"about": "Rates are by transition-state theory, from each named method's energies on r²SCAN+rVV10's structures, with a value for each temperature. The spread is the range of the methods' logarithms. rev-vdW-DF2 and optB88-vdW are close kin, so their agreement shows little. Gases are ideal, with their translation, rigid rotation, symmetry number and spin. Calculated vibrations are r²SCAN+rVV10's harmonic ones, of the whole molecule and of the surface's light atoms that it engages. A small imaginary one counts as real, and any under 50 cm⁻¹ is raised to that. Estimated vibrations come from a rule of ours, which turns a gas's rigid motions into soft vibrations and is fitted to calculated ones, so their prefactors are only typical ones. On 919 calculated states, most of them outside that fit, it misses the free energy's thermal part by 12% on average (about 13-fold in a rate at 280 °C), and by far more with bulky ligands, so it's shifted to match a like calculated state where there is one. For a bulky precursor that is bonded or reacting on an insulator's layer, that shift instead comes from fits of ours to how tightly its structure is held, made on about 4,000 calculated states. With each face left out in turn, they miss those states' thermal part by 5% on average (about threefold in a rate at 250 °C). They're less sure in the most crowded states, and at a top that is no saddle. On a conductor's layer the same fits are used, and are less sure, since they were made on insulators. They're corrected there by half of their mean miss on the clean face, for that precursor or else for others. Every site is taken to cover 0.2 nm², to match the calculated one, to ignore its neighbours and to trap each molecule that strikes it while it's empty. Desorption follows from that by detailed balance. “At once” marks a constant over kT/h, about 10¹³ s⁻¹, where this theory fails and no spread is given. A reaction's rate is how fast an unreacted site is converted for good, if that were its only reaction. A product can fall back until its by-product leaves, or until a further step uses it up, which is assumed to take a second. Only the time that a site spends unreacted is counted, so a rate can exceed that step's. A reaction with no barrier, whose product lies below the bound molecule, is taken straight from the gas, with no wait as that molecule, so its rate is an upper limit. A layer's group that leaves as a molecule counts as lost only once it's in the gas. The rate includes the wait for a molecule, so it can't exceed the collisions, and methods that all reach that limit may still differ on the barrier. Tunnelling, other conformers and a weakly bound molecule's free gliding are left out, so the spread isn't the whole error. These are single steps on an ideal face, and not rates of growth.", "celsius": [150, 250, 350], "pressures_Pa": {"precursor": 10, "inhibitor": 100, "co-reactant": 100}}, "surfaces": {"TiN(100)": {"is": "bare TiN(100)", "work_function_eV": {"r²SCAN+rVV10": 2.79}}, "SiO₂": {"is": "amorphous SiO₂ with 4.1 OH per nm²", "note": "This is one patch of 1.5 nm² of one glass, whose sites differ from each other and from other patches'. It has strained small rings, and hollows about 5 Å deep.", "slab's_band_edges_from_the_vacuum_eV": {"r²SCAN+rVV10": {"highest_filled": -8.15, "lowest_empty": -1.93}, "HSE06-D3(BJ)": {"highest_filled": -9.09, "lowest_empty": -1.75}}}}, "precursor_on_the_clean_surfaces": {"TiN(100)": {"whole_molecule": {"held_by": "2 bonds between its C and the face's Ti and 4 bonds between its O and the face's Ti", "shortest_distances_Å": {"its C to the face's Ti": 2.12, "its O to the face's Ti": 2.11}, "its_most_stretched_bond": "Mo–C, by 9%", "bader_charge_of_the_bound_molecule_e": -1.31, "binding_energy_eV": {"r²SCAN+rVV10": -1.66, "rev-vdW-DF2": -1.1, "optB88-vdW": -1.33, "spread": "0.56 eV (34%)"}, "vibrations": "calculated", "desorption": {"log10_prefactor_per_second_at_250_C": 19.5, "log10_rate_constant_per_second": {"r²SCAN+rVV10": [0.3, 4.0, 6.5], "rev-vdW-DF2": [7.0, 9.4, 11.0], "optB88-vdW": [4.2, 7.2, 9.1], "spread": [6.7, 5.4]}}}, "fastest_reaction_by_r²SCAN+rVV10_at_250_C": {"equation": "Mo(CO)₆ → Mo(CO)₅* + CO* (one of its paths)", "doubts": ["Some of these results are doubtful; see the notes after them."], "sort": "scission of its Mo–CO bond", "lengths_at_its_top_Å": {"Mo–C, parting": 2.5}, "bader_charge_of_the_gas's_atoms_at_its_end_e": -1.59, "reaction_energy_eV": {"r²SCAN+rVV10": -2.49, "rev-vdW-DF2": -1.81, "optB88-vdW": -2.11, "spread": "0.68 eV (27%)"}, "vibrations": "calculated", "log10_prefactor_per_second_at_250_C": 13.7, "notes_on_the_results": {"doubts": ["Its saddle is DFT's version of a proposed path's top, and wasn't joined to the reactants and the product, so a higher one may lie on the way.", "Its reaction energy is that of a lower form of the product, to which no way was calculated."]}}, "other_reactions": [{"equation": "Mo(CO)₆ → MoC₆O₆*, with new covalent bonds", "no_result": "DFT followed it, but its top, its product or its rate was unsound, so its values are left out. As calculated it wasn't clearly faster than those that are given, though it might be."}, {"equation": "Mo(CO)₆ → Mo(CO)₅* + CO* (one of its paths)", "doubts": ["Some of these results are doubtful; see the notes after them."], "r²SCAN+rVV10": {"reaction_energy_eV": -2.49}, "notes_on_the_results": {"doubts": ["Its saddle is very loose, or another motion's.", "Its reaction energy is that of a lower form of the product, to which no way was calculated."]}}]}, "SiO₂": {"cell": "1.45 nm², 101 atoms before the gas, 1×1 k-points and 540 eV", "whole_molecule": {"held_by": "2 hydrogen bonds between its O and the face's H", "shortest_distances_Å": {"its O to the face's H": 1.9}, "bader_charge_of_the_bound_molecule_e": 0.0, "binding_energy_eV": {"r²SCAN+rVV10": -0.76, "rev-vdW-DF2": -0.64, "optB88-vdW": -0.95, "HSE06-D3(BJ)": -0.89, "ωB97M-V": -0.78, "spread": "0.31 eV (41%)"}, "vibrations": "calculated", "desorption": {"log10_prefactor_per_second_at_250_C": 17.6, "log10_rate_constant_per_second": {"r²SCAN+rVV10": [11.4, 12.3], "rev-vdW-DF2": [11.3, 12.5, "at once"], "optB88-vdW": [7.5, 9.5, 10.8], "HSE06-D3(BJ)": [8.3, 10.1, 11.3], "ωB97M-V": [9.6, 11.1, 12.2]}}}, "fastest_reaction_by_r²SCAN+rVV10_at_250_C": {"equation": "Mo(CO)₆ → Mo(CO)₅* + CO", "sort": "loss of its CO to the gas", "lengths_at_its_top_Å": {"Mo–C, parting": 3.02, "Mo–O, forming": 2.88}, "reaction_energy_with_the_by_product_in_the_gas_eV": {"r²SCAN+rVV10": 0.25, "rev-vdW-DF2": 0.41, "optB88-vdW": 0.06, "HSE06-D3(BJ)": 0.16, "ωB97M-V": 0.05, "spread": "0.36 eV (144%)"}, "desorption_barrier_of_the_by_product_eV": {"r²SCAN+rVV10": 0.11, "rev-vdW-DF2": 0.09, "optB88-vdW": 0.14, "HSE06-D3(BJ)": 0.12, "ωB97M-V": 0.11, "spread": "0.05 eV (45%)"}, "vibrations": "calculated", "log10_prefactor_per_second_at_250_C": 13.3}}}, "inhibitor_on_the_clean_surfaces": {"TiN(100)": {"whole_molecule": {"held_by": "1 bond between its I and the face's Ti", "shortest_distances_Å": {"its I to the face's Ti": 3.06}, "bader_charge_of_the_bound_molecule_e": -0.04, "binding_energy_eV": {"r²SCAN+rVV10": -0.71, "rev-vdW-DF2": -0.6, "optB88-vdW": -0.7, "spread": "0.11 eV (15%)"}, "vibrations": "calculated", "desorption": {"log10_prefactor_per_second_at_250_C": 16.2, "log10_rate_constant_per_second": {"r²SCAN+rVV10": [8.9, 10.3, 11.2], "rev-vdW-DF2": [10.1, 11.3, 12.1], "optB88-vdW": [8.9, 10.3, 11.2], "spread": [1.2, 1.0, 0.9]}}}, "fastest_reaction_by_r²SCAN+rVV10_at_250_C": {"equation": "EtI → I* + C₂H₅*", "doubts": ["Some of these results are doubtful; see the notes after them."], "sort": "scission of its C–I bond", "bader_charge_of_the_gas's_atoms_at_its_end_e": -1.14, "reaction_energy_eV": {"r²SCAN+rVV10": -2.24, "rev-vdW-DF2": -1.73, "optB88-vdW": -1.95, "spread": "0.51 eV (23%)"}, "vibrations": "calculated", "notes_on_the_results": {"doubts": ["No barrier was found on the path to its product, so its rate is an upper limit."]}}, "other_reactions": [{"equation": "EtI → C₂H₄I* + H*, by C–H scission, with the H going to the face's N", "doubts": ["Some of these results are doubtful; see the notes after them."], "r²SCAN+rVV10": {"reaction_energy_eV": 0.12}, "notes_on_the_results": {"doubts": ["At 250 °C its product mostly falls back.", "Another proposed path, which might be lower, came to nothing in DFT."]}}]}, "SiO₂": {"cell": "1.45 nm², 101 atoms before the gas, 1×1 k-points and 540 eV", "whole_molecule": {"held_by": "1 hydrogen bond between its I and the face's H", "shortest_distances_Å": {"its I to the face's H": 2.71}, "bader_charge_of_the_bound_molecule_e": 0.06, "binding_energy_eV": {"r²SCAN+rVV10": -0.75, "rev-vdW-DF2": -0.73, "optB88-vdW": -0.93, "HSE06-D3(BJ)": -0.88, "ωB97M-V": -0.76, "spread": "0.20 eV (27%)"}, "vibrations": "calculated", "desorption": {"log10_prefactor_per_second_at_250_C": 16.2, "log10_rate_constant_per_second": {"r²SCAN+rVV10": [8.6, 10.1, 11.1], "rev-vdW-DF2": [8.9, 10.3, 11.3], "optB88-vdW": [6.5, 8.4, 9.6], "HSE06-D3(BJ)": [7.0, 8.8, 10.0], "ωB97M-V": [8.5, 10.0, 11.0], "spread": [2.4, 1.9, 1.7]}}}, "fastest_reaction_by_r²SCAN+rVV10_at_250_C": {"equation": "O–H* + EtI → O–C₂H₅* + HI", "sort": "exchange of its I with the face's O–H", "lengths_at_its_top_Å": {"O–H, parting": 0.99, "C–I, parting": 3.26, "H–I, forming": 2.37, "C–O, forming": 2.37}, "reaction_energy_with_the_by_product_in_the_gas_eV": {"r²SCAN+rVV10": 0.35, "rev-vdW-DF2": 0.32, "optB88-vdW": 0.27, "HSE06-D3(BJ)": 0.33, "spread": "0.08 eV (23%)"}, "desorption_barrier_of_the_by_product_eV": {"r²SCAN+rVV10": 0.52, "rev-vdW-DF2": 0.5, "optB88-vdW": 0.58, "HSE06-D3(BJ)": 0.61, "spread": "0.11 eV (21%)"}, "vibrations": "calculated", "log10_prefactor_per_second_at_250_C": 12.9}}}, "inhibitor_layers": {"TiN(100)": {"form": "a layer of C₂H₅ and I from EtI, held by C–Ti bonds (EtI → C₂H₅* + I*)", "doubts": ["Some of these results are doubtful; see the notes after them."], "molecules_in_the_cell": 3, "molecules_per_nm2": 1.7, "height_Å": 3.8, "bonds_to_the_face_of_its_largest_fragment": {"C–Ti": {"for_each_molecule": 1.0, "mean_Å": 2.13}}, "share_of_the_face_hidden_from_above": 0.53, "widest_opening_from_above_Å": 5.0, "widest_opening_with_one_missing_Å": 8.2, "energy_of_adding_the_first_eV": {"r²SCAN+rVV10": -2.29, "rev-vdW-DF2": -1.78, "optB88-vdW": -1.99, "spread": "0.51 eV (22%)"}, "loss_by_heat": {"equation": "C₂H₅* → C₂H₄ + H*", "doubts": ["Some of these results are doubtful; see the notes after them."], "reaction_energy_with_the_by_product_in_the_gas_eV": {"r²SCAN+rVV10": 1.78, "rev-vdW-DF2": 1.58, "optB88-vdW": 1.63, "spread": "0.20 eV (11%)"}, "vibrations": "calculated", "log10_rate_per_molecule_per_second": {"r²SCAN+rVV10": [-2.4, 1.0, 3.1], "rev-vdW-DF2": [-0.3, 2.5, 4.2], "optB88-vdW": [-0.7, 2.3, 4.2], "spread": [2.1, 1.5, 1.1]}, "notes_on_the_results": {"doubts": ["The layer is crowded, in that its weakest molecule gains 0.3 eV less than a lone one in r²SCAN+rVV10. Any one molecule's loss can relieve that, so a fast loss may only thin the layer."]}}, "loss_by_H₂": {"equation": "C₂H₅* + H₂ → C₂H₆ + H*", "doubts": ["Some of these results are doubtful; see the notes after them."], "reaction_energy_with_the_by_product_in_the_gas_eV": {"r²SCAN+rVV10": -0.04, "rev-vdW-DF2": -0.06, "optB88-vdW": 0.03, "spread": "0.09 eV"}, "vibrations": "calculated", "log10_rate_per_molecule_per_second": {"r²SCAN+rVV10": [-1.2, -0.5], "rev-vdW-DF2": [-2.4, -1.4, -0.6], "optB88-vdW": [-3.2, -2.0, -1.2]}, "notes_on_the_results": {"doubts": ["The layer is crowded, in that its weakest molecule gains 0.3 eV less than a lone one in r²SCAN+rVV10. Any one molecule's loss can relieve that, so a fast loss may only thin the layer."]}}, "notes_on_the_results": {"doubts": ["The program warned of the cell with 1 molecule (density in vacuum).", "The program warned of the cell with 2 molecules (density in vacuum).", "The program warned of the cell with 3 molecules (density in vacuum).", "The program warned of the cell with 4 molecules (density in vacuum)."]}}, "SiO₂": {"no_layer": "No layer was built, since by r²SCAN+rVV10 the whole molecule leaves within a second even at 100 °C, and no reaction that was found would leave a lasting product within an hour at 1 kPa and up to 400 °C."}}, "precursor_on_a_full_layer": {"TiN(100)": {"note": "These take the layer as given, though r²SCAN+rVV10 doesn't show it to stay at 250 or 350 °C.", "cell": "1.78 nm², with 184 atoms in the slab and its layer, 2×2 k-points and a cutoff of 540 eV", "not_searched": ["No attack on the inhibitor was searched, since none of the usual sorts suits it and this precursor.", "The clean face's reaction Mo(CO)₆ → MoC₆O₆*, with new covalent bonds wasn't searched here."], "whole_molecule": {"held_by": "bonding of its O to the face's Ti", "shortest_distances_Å": {"its O to the face's Ti": 2.31}, "height_of_its_Mo_above_the_undisturbed_layer's_highest_heavy_atom_Å": 1.4, "bader_charge_of_the_bound_molecule_e": -0.12, "binding_energy_eV": {"r²SCAN+rVV10": -1.4, "rev-vdW-DF2": -1.05, "optB88-vdW": -1.34, "spread": "0.35 eV (25%)"}, "vibrations": "estimated", "desorption": {"log10_prefactor_per_second_at_250_C": 17.5, "log10_rate_constant_per_second": {"r²SCAN+rVV10": [1.9, 4.9, 6.9], "rev-vdW-DF2": [6.0, 8.2, 9.7], "optB88-vdW": [2.6, 5.5, 7.4], "spread": [4.1, 3.3, 2.8]}}}, "fastest_reaction_by_r²SCAN+rVV10_at_250_C": {"equation": "Mo(CO)₆ → Mo(CO)₅* + CO*", "doubts": ["Some of these results are doubtful; see the notes after them."], "sort": "scission of its Mo–CO bond", "lengths_at_its_top_Å": {"Mo–C, parting": 2.49}, "reaction_energy_eV": {"r²SCAN+rVV10": -1.25, "rev-vdW-DF2": -0.89, "optB88-vdW": -1.17, "spread": "0.36 eV (29%)"}, "vibrations": "estimated", "log10_prefactor_per_second_at_250_C": 11.8, "notes_on_the_results": {"doubts": ["By r²SCAN+rVV10 at 250 °C its product mostly falls back, so its rate rests on the assumed further step, and would be higher if that is quicker.", "The search moved inhibitors by up to 2.9 Å across the face, and the energies include that. No barrier to those moves was calculated, so the layer may block more than this shows."]}}}}, "precursor_on_a_layer_with_one_molecule_missing": {"TiN(100)": {"note": "These take the layer as given, though r²SCAN+rVV10 doesn't show it to stay at 250 or 350 °C.", "cell": "1.78 nm², with 176 atoms in the slab and its layer, 2×2 k-points and a cutoff of 540 eV", "not_searched": ["No further reaction was searched, since in the learned potential the precursor reacts freely with the face itself."], "whole_molecule": {"held_by": "bonding of its C to the face's Ti and bonding of its O to the face's Ti", "shortest_distances_Å": {"its O to the face's Ti": 2.09, "its C to the face's Ti": 2.15}, "height_of_its_Mo_above_the_undisturbed_layer's_highest_heavy_atom_Å": 0.7, "bader_charge_of_the_bound_molecule_e": -1.13, "binding_energy_eV": {"r²SCAN+rVV10": -1.47, "rev-vdW-DF2": -0.97, "optB88-vdW": -1.26, "spread": "0.50 eV (34%)"}, "vibrations": "estimated", "desorption": {"log10_prefactor_per_second_at_250_C": 18.7, "log10_rate_constant_per_second": {"r²SCAN+rVV10": [5.4, 7.5], "rev-vdW-DF2": [8.1, 10.2, 11.5], "optB88-vdW": [4.7, 7.4, 9.2]}}}}}, "comparison": {"about": "These are calculated steps on ideal slabs, and no forecast of whether or where a film grows, even where the methods agree. A rule that we built on such steps called 22 of 50 published cases of selective deposition rightly (44%), where always saying “no selectivity” gets 25. What follows comes from the same states as the rates above. The precursor's uptake is how often an empty site gains it for at least a second. Where the bound molecule stays that long, every collision is assumed to count, less any that a calculated saddle before that state turns back. Otherwise it's the collisions times the chance of its likeliest reaction that leaves its central atom there. It has a range where a product can fall back or carry that atom off, or where the whole molecule, if it ignored its neighbours, would fill most sites but leaves within a second, as the further step that uses that state up takes a second or no time. Where r²SCAN+rVV10 has a by-product leave within that second, its calculated exit is the further step, and gives no range. By our own criterion the inhibitor stays where a lone molecule takes the layer's form within 100 s at 100 Pa, and then can't return to the gas within a second. A form that loses an H to a metal, or an acidic one to a bare metallic nitride's N or a metal's adsorbed O (whose hop to the metal is assumed), stays instead unless it's over 0.2 eV uphill in free energy, with that H adsorbed or gone as H₂ at 0.1 Pa, and always where we lack the H's energy. The layer is then taken to be complete, unless heat removes one of its molecules, or takes one over the top of a scission on a metal (other than a β hydrogen's), within a second, which may only thin it, and the precursor then has no rate. Nor has it where a form that wouldn't last crosses such a top, or loses one of two fragments other than H, sooner than it returns to the gas. Otherwise, where no form stays the surface is taken to be clean, though a few molecules may still break there, and where only another form does, whose layer wasn't calculated, the precursor has no rate. A layer is full by our own cut-off on what a further molecule gains, and a missing molecule's site is as it was before the inhibitor came. Further bonds, cross-links and reactions of a molecule's leftover ligands are left out, and only a few sorts of loss were searched. A form that has given off a by-product is assumed not to return, though on a hydroxylated oxide it might, by taking a neighbouring OH's proton.", "the_inhibitor's_fate": {"TiN(100)": {"r²SCAN+rVV10": ["stays", "thins or decomposes", "thins or decomposes"], "rev-vdW-DF2": ["stays", "thins or decomposes", "thins or decomposes"], "optB88-vdW": ["stays", "thins or decomposes", "thins or decomposes"]}, "SiO₂": {"r²SCAN+rVV10": ["reacts too slowly to stay", "reacts too slowly to stay", "reacts too slowly to stay"], "rev-vdW-DF2": ["reacts too slowly to stay", "reacts too slowly to stay", "reacts too slowly to stay"], "optB88-vdW": ["reacts too slowly to stay", "reacts too slowly to stay", "reacts too slowly to stay"], "HSE06-D3(BJ)": ["reacts too slowly to stay", "reacts too slowly to stay", "reacts too slowly to stay"]}}, "log10_of_the_precursor's_uptake_on_TiN(100)_over_that_on_SiO₂": {"without the inhibitor": {"r²SCAN+rVV10": [8.8, 7.8], "rev-vdW-DF2": [11.5, "7.5 to 9.5", "3.9 to 7.8"], "optB88-vdW": [7.1, 6.4, "3.2 to 6.1"]}}, "at_250_C": {"the inhibitor": "By r²SCAN+rVV10, on TiN(100) the inhibitor thins or decomposes, and on SiO₂ it reacts too slowly to stay. On TiN(100) heat removes a better-held molecule of the layer in about 10^-1 s (C₂H₅* → C₂H₄ + H*, +1.8 eV), which may only thin it, as it's crowded. What that leaves can differ from the calculated gap. On TiN(100) H₂ removes a better-held molecule of the layer in about 10^1 s (C₂H₅* + H₂ → C₂H₆ + H*, +0.0 eV), which may only thin it, as it's crowded. What that leaves can differ from the calculated gap.", "without the inhibitor": "By r²SCAN+rVV10, on TiN(100) the precursor is taken up by reacting (Mo(CO)₆ → Mo(CO)₅* + CO* (one of its paths)), at about 10^4 s⁻¹. On TiN(100) part of that reaction's way has no calculated top, so the rate may be too high. On SiO₂ the precursor is taken up by reacting (Mo(CO)₆ → Mo(CO)₅* + CO), at about 10^-5 s⁻¹. Its calculated uptake is at least tenfold faster on TiN(100) by all 3 methods."}}, "run_times": {"about": "Measured hours of all the calculations that this pair draws on, most of which other records share. A card is a GPU.", "programs": ["dft", "dft", "PET-MAD-S 1.6.0", "simple-dftd3 1.7"], "r²SCAN+rVV10": {"core_hours": 2508.77, "card_hours": 0.23}, "rev-vdW-DF2": {"core_hours": 122.95}, "optB88-vdW": {"core_hours": 134.81}, "HSE06-D3(BJ)": {"core_hours": 4.22, "card_hours": 0.03}, "ωB97M-V": {"core_hours": 2.12, "card_hours": 0.07}, "searches, and other runs": {"core_hours": 352.56, "card_hours": 0.22}}}